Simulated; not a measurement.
{"formula": "Cd3O2S", "space_group": "Cc", "property": "point defect", "of": {"defect": "Gd on Cd's site", "site": ["Cd", "4a", 0.0561, 0.2263, 0.5059]}, "method": {"name": "r²SCAN supercell at one k-point, searched from several starting structures in PBEsol, corrected for its size, and set against HSE06's band edges, with the 4f electrons of Gd held in the core, as many as Gd³⁺ has, but put in the valence for a final correction to the energy", "program": "VASP 6.6.1, with our DFT code for the band edges and the permittivity, and pydefect 0.10.1 for the correction", "known_error": "This sort of defect wasn't checked systematically, but donors' levels deeper than 0.1 eV were 0.4 eV from measured ones on average, and anion vacancies' 0.6 eV; any level at which the 4f shell of Gd gains or loses an electron is missing, and so is any charge that needs one; formation energies were 0.5 eV off for Schottky and Frenkel pairs, nearly all in halides, and a like calculation of neutral oxygen vacancies was 0.8 eV off. The correction for Gd's 4f electrons hasn't been checked against measurement."}, "notes": ["Charges from +1 to −1 were calculated, in a supercell of 48 atoms whose images lie 9.9 Å apart. There, at one mean-value k-point, away from Γ, VASP relaxed twelve defect structures with PBEsol, and then, with r²SCAN, the best at each charge that the defect held. A relaxation stops, often at its first step in the second functional, once it is predicted to gain under 4 meV more in the first or 8 meV in the second, and that gain is counted. One that runs out of steps may have up to 50 meV left. The size correction (after Kumagai and Oba) uses a static permittivity of 10.9 to 11.1 by axis, from our DFT code's perturbation theory with r²SCAN. That functional gives this crystal a direct gap of only 0.42 eV, so the permittivity is a rough one, from a coarse k-mesh that avoids the points of high symmetry. Of three sites it is on the one that is lowest at a charge of +1, by 0.08 and 0.74 eV in PBEsol. Its other charges were started only there, and on another site its levels may differ.", "Only the nearest neighbours are listed, so longer bonds may be left out.", "The remaining notes are on the crystal's structure and ground state.", "The gap of an oxide of Zn, Cd, In or tetravalent Sn in r²SCAN is often half the real one."], "caution": "Some of these results are doubtful; see the notes after them.", "structure": {"cell": {"a": 6.493, "b": 11.371, "c": 6.449, "beta": 108.76}, "sites": [["Cd", "4a", 0, 0.0804, 0], ["Cd", "4a", 0.0561, 0.2263, 0.5059], ["Cd", "4a", 0.0568, 0.3956, 0.0427], ["O", "4a", 0.4116, 0.2587, 0.6427], ["O", "4a", 0.4101, 0.4185, 0.1387], ["S", "4a", 0.4112, 0.0903, 0.1324]], "relaxed_in": "r²SCAN", "starting_structure": "a calculated one from the Alexandria database"}, "values": {"host_band_gap_eV": 1.14, "stable_charges": [1, 0], "further_charges_may_be_stable": true, "transition_levels": [{"charges": "+1/0", "above_valence_band_eV": 1.13, "below_conduction_band_eV": 0.01, "kind": "shallow donor"}], "formation_energy_with_fermi_level_at_valence_band_top_eV": {"+1": -0.94, "0": 0.19}, "formation_energy_with_fermi_level_in_mid_gap_eV": -0.37, "growth_for_these_energies": {"favours_the_defect": "most", "chemical_potentials_from_elements_at_0_K_eV": {"Gd": -5.53, "Cd": 0.0}, "in_equilibrium_with": ["the phases into which the crystal would decompose, in its place", "elemental Cd", "solid CdO from the Materials Project", "solid Gd₂O₃ from the Materials Project"]}}, "ground_state": {"method": "r²SCAN", "program": "our DFT code", "energy_above_hull_meV_per_atom": 88, "magnetic_order": "none"}, "notes_on_the_results": {"notes": ["Aligned by the mean electrostatic potential, HSE06's valence-band top lies 0.50 eV below r²SCAN's, and its conduction-band bottom 0.24 eV above r²SCAN's, whose gap is 0.41 eV with the supercell's settings. Unless it is said below, a deep level stays put while those edges move, so its depth changes by that edge's shift.", "The level (+1/0) is shallow: no deeper state of its electron was found by a search that began in PBEsol, and a hydrogen-like model with a calculated band mass of 0.11 free-electron masses binds it by roughly 0.013 eV.", "At a charge of +1, it has 3 O at 2.18 Å and 1 S at 2.66 Å, where Cd had 3 O at 2.21 to 2.23 Å and 1 S at 2.53 Å.", "These energies put the crystal 88 meV per atom above its competing phases of other formulas, so it is taken as level with them, which narrows the chemical potentials' range or fixes them.", "The 4f electrons of Gd are held in the core, so any band edge, level or trapping that they would bring is left out. But the competing phases have those electrons in the valence. So VASP repeated the finished supercell that way at a charge of +1, with the atoms held and seven more unpaired electrons, and likewise the ferromagnetic metal. That moved the formation energy by +0.26 eV at +1, which the energies here include. The change at +1 is taken to hold at a charge of 0 too, where Gd's own state is much the same. At a charge of −1 the extra electrons spread widely from each of the search's usual starting structures that settled in PBEsol, whose conduction band lies too low. So four distorted starting structures were relaxed again at a k-point where that band lies 1.02 eV higher. None gave a settled structure with those electrons localised in the gap. A DX centre isn't ruled out.", "O₂ is taken as no richer than at 1000 K and 1 bar, and all else is at 0 K. With the Fermi level less than 0.94 eV above the valence-band top its energy is below zero, so it would form until it had pushed the Fermi level back. No growth is in equilibrium with so unstable a crystal. Its own atoms' chemical potentials are on average 0.09 eV higher than those that are used, and one element's may be many times that, which would shift the formation energies, but not the levels."]}, "run_times": {"this_property": ["Our DFT code, r²SCAN single point (12 atoms, 36 k-points): 7 s on 4 vCPUs (AMD EPYC 9R45).", "Our DFT code, HSE06 single point (12 atoms, 80 k-points): 84 s on 16 vCPUs (Intel Xeon).", "Our DFT code, r²SCAN single point with band energies (12 atoms, 100 k-points, bands at 4 k-points): 21 s on 4 vCPUs (Intel Xeon 6975P-C).", "Our DFT code, r²SCAN DFPT permittivity and Born charges with their ground state (12 atoms, 36 k-points): 15 min on 4 vCPUs (Intel Xeon Platinum 8488C).", "Our DFT code, r²SCAN DFPT Γ-point phonons with their ground state (12 atoms, 36 k-points): 75 min on 4 vCPUs (Intel Xeon 6975P-C).", "pydefect, finite-size charge corrections, 12 runs: 2 to 3 s each on 4 vCPUs, summing to 28 s.", "Its runs, timed or not, include those on the perfect crystal, and any on an element, but not those behind its hull of competing phases."]}}